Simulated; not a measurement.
{"material": "amorphous Ta₀.₇Ga₀.₃O₂.₂ on 4H-SiC", "family": "amorphous insulators on GaN and silicon carbide", "design": {"channel": "4H-SiC", "host": "Ta", "guest": "Ga", "share": 0.3, "nitrogen": 0}, "what": "one periodic stack of amorphous Ta₀.₇Ga₀.₃O₂.₂ and 4H-SiC(0001), with two interfaces", "formula": "Ga9Ta21C120H24O78Si120", "method": "Quenched from the melt with the learned potential PET-MAD, and partly relaxed in r²SCAN with the channel's inner planes held. The barriers use this stack's line-up, HSE06 edges for the channel, and dielectric-dependent PBE0 edges for the vibrating glass. The channel is two mirrored halves, whose backs are capped with hydrogen and face each other across a gap.", "check_against_measurements": {"summary": "Barriers for holes were compared with 18 photoemission values from three groups, mostly of simple oxides on GaN. A change of insulator within one group's values was 0.63 eV off, against 1.03 eV for predicting no change, but among the metal oxides alone it was hardly better than predicting no change. Barriers for electrons failed the same check (1.6 eV off, no better than no change), and oxynitrides, the interface's own dipole and the other properties are unchecked.", "properties": {"barrier for holes": {"bar": "missed, with an error in a change of 0.63 eV, where 0.5 was allowed and predicting no change gives 1.03", "least_change_taken_as_resolved": "0.65 eV"}}, "failed": {"barrier for electrons": "an error in a change of 1.63 eV, against a bar of 0.50 and 1.60 for predicting no change"}}, "known_limit": "Against 12 measured cases on GaN and SiC, ten of this method's conduction edges were within about 0.8 eV, as often high as low. MgO's was about 3 eV too low, and that of an oxide of Al and Ti 1.5 eV too high. So a change in the barrier for electrons between insulators was no better than predicting none.", "caveats": ["By our own rule, a cell is partly crystallised if its cations' strongest Bragg peak is over half a perfect crystal's. Glassy ones have 0.15 to 0.4 of it, and some lie between.", "The hybrid's gaps of these glasses can miss those of real films by about 2 eV either way. Silica's is 9.9 eV against a measured 8.9 (Afanas'ev and Stesmans, 2000), and MgO's barriers on GaN are 2.3 eV for holes and 0.1 for electrons, against a measured 1.2 and 2.8 (Supardan and colleagues, 2019)."], "quench_ps": 14.1, "partly_crystallised": false, "strongest_bragg_peak_of_the_cations": 0.291, "barriers_ev": {"electrons": 0.415, "holes": 2.502}, "r2scan_gap_at_one_k_point_ev": 2.164, "largest_force_left_ev_angstrom": 0.097, "structure_from_learned_potential": {"lattice_angstrom": [[9.228, 5.328, 0.0], [-9.228, 5.328, 0.0], [0.0, 0.0, 45.278]], "sites_fractional": [["Si", 0.0005, 0.5018, 0.6046], ["Si", 0.1676, 0.8376, 0.6039], ["Si", 0.0, 0.0046, 0.6062], ["Si", 0.1699, 0.3373, 0.605], ["Si", 0.3328, 0.6675, 0.6048], ["Si", 0.3356, 0.1715, 0.6063], ["Si", 0.5018, 0.5022, 0.605], ["Si", 0.6652, 0.8338, 0.6053], ["Si", 0.5026, 0.0021, 0.606], ["Si", 0.6706, 0.3348, 0.6047], ["Si", 0.8324, 0.6677, 0.6054], ["Si", 0.837, 0.1693, 0.6055], ["C", 0.1663, 0.6687, 0.5913], ["C", 0.336, 0.0042, 0.592], ["C", 0.1683, 0.17, 0.5917], ["C", 0.3352, 0.5018, 0.5912], ["C", 0.4987, 0.8344, 0.5916], ["C", 0.5035, 0.3359, 0.5918], ["C", 0.6665, 0.6677, 0.5909], ["C", 0.8328, 0.002, 0.5917], ["C", 0.6696, 0.168, 0.5916], ["C", 0.8353, 0.5021, 0.5912], ["C", 0.9997, 0.8364, 0.5919], ["C", 0.0027, 0.336, 0.5913], ["Si", 0.1664, 0.6668, 0.5495], ["Si", 0.3339, 0.0011, 0.55], ["Si", 0.1668, 0.1672, 0.55], ["Si", 0.3338, 0.5002, 0.5495], ["Si", 0.4997, 0.8335, 0.5499], ["Si", 0.5007, 0.3338, 0.5499], ["Si", 0.6665, 0.6667, 0.5496], ["Si", 0.8332, 0.0004, 0.55], ["Si", 0.6672, 0.1666, 0.5498], ["Si", 0.8335, 0.5004, 0.5496], ["Si", 0.9996, 0.8341, 0.55], ["Si", 0.0004, 0.3334, 0.5496], ["C", 0.1667, 0.5, 0.5359], ["C", 0.3333, 0.8333, 0.5359], ["C", 0.1667, 1.0, 0.5359], ["C", 0.3333, 0.3333, 0.5359], ["C", 0.5, 0.6667, 0.5359], ["C", 0.5, 0.1667, 0.5359], ["C", 0.6667, 0.5, 0.5359], ["C", 0.8333, 0.8333, 0.5359], ["C", 0.6667, 1.0, 0.5359], ["C", 0.8333, 0.3333, 0.5359], ["C", 0.0, 0.6667, 0.5359], ["C", 0.0, 0.1667, 0.5359], ["Si", 0.1667, 0.5, 0.494], ["Si", 0.3333, 0.8333, 0.494], ["Si", 0.1667, 1.0, 0.494], ["Si", 0.3333, 0.3333, 0.494], ["Si", 0.5, 0.6667, 0.494], ["Si", 0.5, 0.1667, 0.494], ["Si", 0.6667, 0.5, 0.494], ["Si", 0.8333, 0.8333, 0.494], ["Si", 0.6667, 1.0, 0.494], ["Si", 0.8333, 0.3333, 0.494], ["Si", 0.0, 0.6667, 0.494], ["Si", 0.0, 0.1667, 0.494], ["C", 0.1667, 0.6667, 0.4801], ["C", 0.3333, 0.0, 0.4801], ["C", 0.1667, 0.1667, 0.4801], ["C", 0.3333, 0.5, 0.4801], ["C", 0.5, 0.8333, 0.4801], ["C", 0.5, 0.3333, 0.4801], ["C", 0.6667, 0.6667, 0.4801], ["C", 0.8333, 0.0, 0.4801], ["C", 0.6667, 0.1667, 0.4801], ["C", 0.8333, 0.5, 0.4801], ["C", 0.0, 0.8333, 0.4801], ["C", 0.0, 0.3333, 0.4801], ["Si", 0.1667, 0.6667, 0.4384], ["Si", 0.3333, 0.0, 0.4384], ["Si", 0.1667, 0.1667, 0.4384], ["Si", 0.3333, 0.5, 0.4384], ["Si", 0.5, 0.8333, 0.4384], ["Si", 0.5, 0.3333, 0.4384], ["Si", 0.6667, 0.6667, 0.4384], ["Si", 0.8333, 0.0, 0.4384], ["Si", 0.6667, 0.1667, 0.4384], ["Si", 0.8333, 0.5, 0.4384], ["Si", 0.0, 0.8333, 0.4384], ["Si", 0.0, 0.3333, 0.4384], ["C", 1.0, 0.5, 0.4246], ["C", 0.1667, 0.8333, 0.4246], ["C", 0.0, 0.0, 0.4246], ["C", 0.1667, 0.3333, 0.4246], ["C", 0.3333, 0.6667, 0.4246], ["C", 0.3333, 0.1667, 0.4246], ["C", 0.5, 0.5, 0.4246], ["C", 0.6667, 0.8333, 0.4246], ["C", 0.5, 1.0, 0.4246], ["C", 0.6667, 0.3333, 0.4246], ["C", 0.8333, 0.6667, 0.4246], ["C", 0.8333, 0.1667, 0.4246], ["Si", 1.0, 0.5, 0.3828], ["Si", 0.1667, 0.8333, 0.3828], ["Si", 0.0, 0.0, 0.3828], ["Si", 0.1667, 0.3333, 0.3828], ["Si", 0.3333, 0.6667, 0.3828], ["Si", 0.3333, 0.1667, 0.3828], ["Si", 0.5, 0.5, 0.3828], ["Si", 0.6667, 0.8333, 0.3828], ["Si", 0.5, 1.0, 0.3828], ["Si", 0.6667, 0.3333, 0.3828], ["Si", 0.8333, 0.6667, 0.3828], ["Si", 0.8333, 0.1667, 0.3828], ["C", 0.1667, 0.6667, 0.3689], ["C", 0.3333, 0.0, 0.3689], ["C", 0.1667, 0.1667, 0.3689], ["C", 0.3333, 0.5, 0.3689], ["C", 0.5, 0.8333, 0.3689], ["C", 0.5, 0.3333, 0.3689], ["C", 0.6667, 0.6667, 0.3689], ["C", 0.8333, 0.0, 0.3689], ["C", 0.6667, 0.1667, 0.3689], ["C", 0.8333, 0.5, 0.3689], ["C", 0.0, 0.8333, 0.3689], ["C", 0.0, 0.3333, 0.3689], ["H", 0.1667, 0.6667, 0.3452], ["H", 0.3333, 0.0, 0.3452], ["H", 0.1667, 0.1667, 0.3452], ["H", 0.3333, 0.5, 0.3452], ["H", 0.5, 0.8333, 0.3452], ["H", 0.5, 0.3333, 0.3452], ["H", 0.6667, 0.6667, 0.3452], ["H", 0.8333, 0.0, 0.3452], ["H", 0.6667, 0.1667, 0.3452], ["H", 0.8333, 0.5, 0.3452], ["H", 0.0, 0.8333, 0.3452], ["H", 0.0, 0.3333, 0.3452], ["Si", 0.9984, 0.5036, 0.9993], ["Si", 0.1613, 0.8375, 0.9994], ["Si", 0.9951, 0.9985, 1.0], ["Si", 0.1639, 0.333, 0.9974], ["Si", 0.3259, 0.6676, 0.9981], ["Si", 0.3345, 0.1692, 0.0004], ["Si", 0.497, 0.5002, 0.0012], ["Si", 0.6644, 0.8347, 0.0004], ["Si", 0.4959, 0.9991, 0.0007], ["Si", 0.665, 0.3376, 0.0006], ["Si", 0.8329, 0.6688, 0.9996], ["Si", 0.8294, 0.164, 0.0005], ["C", 0.1629, 0.6702, 0.0134], ["C", 0.3304, 0.0005, 0.0137], ["C", 0.1645, 0.1668, 0.0125], ["C", 0.3288, 0.5008, 0.0127], ["C", 0.4958, 0.8322, 0.0134], ["C", 0.4986, 0.3345, 0.0151], ["C", 0.6653, 0.6677, 0.0135], ["C", 0.8314, 0.9998, 0.0149], ["C", 0.6633, 0.1678, 0.0134], ["C", 0.8322, 0.5019, 0.0139], ["C", 0.9966, 0.8347, 0.0144], ["C", 0.9982, 0.3347, 0.0125], ["Si", 0.166, 0.6674, 0.0551], ["Si", 0.3326, 0.9998, 0.0555], ["Si", 0.1662, 0.167, 0.055], ["Si", 0.3319, 0.5, 0.0549], ["Si", 0.499, 0.8327, 0.0553], ["Si", 0.4998, 0.3334, 0.0561], ["Si", 0.6667, 0.667, 0.0554], ["Si", 0.8333, 0.9999, 0.0559], ["Si", 0.6661, 0.1669, 0.0555], ["Si", 0.8334, 0.5005, 0.0555], ["Si", 0.9994, 0.8334, 0.0557], ["Si", 0.0002, 0.3338, 0.0549], ["C", 0.1667, 0.5, 0.0694], ["C", 0.3333, 0.8333, 0.0694], ["C", 0.1667, 1.0, 0.0694], ["C", 0.3333, 0.3333, 0.0694], ["C", 0.5, 0.6667, 0.0694], ["C", 0.5, 0.1667, 0.0694], ["C", 0.6667, 0.5, 0.0694], ["C", 0.8333, 0.8333, 0.0694], ["C", 0.6667, 1.0, 0.0694], ["C", 0.8333, 0.3333, 0.0694], ["C", 0.0, 0.6667, 0.0694], ["C", 0.0, 0.1667, 0.0694], ["Si", 0.1667, 0.5, 0.1112], ["Si", 0.3333, 0.8333, 0.1112], ["Si", 0.1667, 1.0, 0.1112], ["Si", 0.3333, 0.3333, 0.1112], ["Si", 0.5, 0.6667, 0.1112], ["Si", 0.5, 0.1667, 0.1112], ["Si", 0.6667, 0.5, 0.1112], ["Si", 0.8333, 0.8333, 0.1112], ["Si", 0.6667, 1.0, 0.1112], ["Si", 0.8333, 0.3333, 0.1112], ["Si", 0.0, 0.6667, 0.1112], ["Si", 0.0, 0.1667, 0.1112], ["C", 0.1667, 0.6667, 0.1251], ["C", 0.3333, 0.0, 0.1251], ["C", 0.1667, 0.1667, 0.1251], ["C", 0.3333, 0.5, 0.1251], ["C", 0.5, 0.8333, 0.1251], ["C", 0.5, 0.3333, 0.1251], ["C", 0.6667, 0.6667, 0.1251], ["C", 0.8333, 0.0, 0.1251], ["C", 0.6667, 0.1667, 0.1251], ["C", 0.8333, 0.5, 0.1251], ["C", 0.0, 0.8333, 0.1251], ["C", 0.0, 0.3333, 0.1251], ["Si", 0.1667, 0.6667, 0.1668], ["Si", 0.3333, 0.0, 0.1668], ["Si", 0.1667, 0.1667, 0.1668], ["Si", 0.3333, 0.5, 0.1668], ["Si", 0.5, 0.8333, 0.1668], ["Si", 0.5, 0.3333, 0.1668], ["Si", 0.6667, 0.6667, 0.1668], ["Si", 0.8333, 0.0, 0.1668], ["Si", 0.6667, 0.1667, 0.1668], ["Si", 0.8333, 0.5, 0.1668], ["Si", 0.0, 0.8333, 0.1668], ["Si", 0.0, 0.3333, 0.1668], ["C", 1.0, 0.5, 0.1806], ["C", 0.1667, 0.8333, 0.1806], ["C", 0.0, 0.0, 0.1806], ["C", 0.1667, 0.3333, 0.1806], ["C", 0.3333, 0.6667, 0.1806], ["C", 0.3333, 0.1667, 0.1806], ["C", 0.5, 0.5, 0.1806], ["C", 0.6667, 0.8333, 0.1806], ["C", 0.5, 1.0, 0.1806], ["C", 0.6667, 0.3333, 0.1806], ["C", 0.8333, 0.6667, 0.1806], ["C", 0.8333, 0.1667, 0.1806], ["Si", 1.0, 0.5, 0.2224], ["Si", 0.1667, 0.8333, 0.2224], ["Si", 0.0, 0.0, 0.2224], ["Si", 0.1667, 0.3333, 0.2224], ["Si", 0.3333, 0.6667, 0.2224], ["Si", 0.3333, 0.1667, 0.2224], ["Si", 0.5, 0.5, 0.2224], ["Si", 0.6667, 0.8333, 0.2224], ["Si", 0.5, 1.0, 0.2224], ["Si", 0.6667, 0.3333, 0.2224], ["Si", 0.8333, 0.6667, 0.2224], ["Si", 0.8333, 0.1667, 0.2224], ["C", 0.1667, 0.6667, 0.2364], ["C", 0.3333, 0.0, 0.2364], ["C", 0.1667, 0.1667, 0.2364], ["C", 0.3333, 0.5, 0.2364], ["C", 0.5, 0.8333, 0.2364], ["C", 0.5, 0.3333, 0.2364], ["C", 0.6667, 0.6667, 0.2364], ["C", 0.8333, 0.0, 0.2364], ["C", 0.6667, 0.1667, 0.2364], ["C", 0.8333, 0.5, 0.2364], ["C", 0.0, 0.8333, 0.2364], ["C", 0.0, 0.3333, 0.2364], ["H", 0.1667, 0.6667, 0.26], ["H", 0.3333, 0.0, 0.26], ["H", 0.1667, 0.1667, 0.26], ["H", 0.3333, 0.5, 0.26], ["H", 0.5, 0.8333, 0.26], ["H", 0.5, 0.3333, 0.26], ["H", 0.6667, 0.6667, 0.26], ["H", 0.8333, 0.0, 0.26], ["H", 0.6667, 0.1667, 0.26], ["H", 0.8333, 0.5, 0.26], ["H", 0.0, 0.8333, 0.26], ["H", 0.0, 0.3333, 0.26], ["O", 0.9607, 0.1557, 0.919], ["O", 0.3225, 0.199, 0.8524], ["Ta", 0.4826, 0.4556, 0.7321], ["O", 0.8984, 0.0639, 0.7018], ["O", 0.323, 0.5062, 0.694], ["O", 0.3444, 0.348, 0.9162], ["O", 0.6725, 0.8475, 0.9646], ["O", 0.3421, 0.8343, 0.813], ["Ta", 0.4966, 0.0158, 0.8268], ["O", 0.1775, 0.2033, 0.689], ["O", 0.0316, 0.5949, 0.753], ["O", 0.8124, 0.3605, 0.9133], ["O", 0.6331, 0.4346, 0.7476], ["Ta", 0.194, 0.5227, 0.6717], ["O", 0.1264, 0.9454, 0.8317], ["O", 0.0224, 0.8617, 0.6947], ["O", 0.5102, 0.0049, 0.6414], ["O", 0.6487, 0.001, 0.9135], ["O", 0.0418, 0.9916, 0.7453], ["O", 0.6604, 0.4951, 0.918], ["O", 0.3089, 0.6702, 0.9627], ["O", 0.617, 0.0367, 0.7463], ["O", 0.6665, 0.3563, 0.9643], ["Ta", 0.8678, 0.845, 0.7219], ["Ga", 0.8595, 0.1268, 0.834], ["O", 0.9995, 0.0171, 0.6417], ["O", 0.0102, 0.3525, 0.6863], ["O", 0.4929, 0.1778, 0.8133], ["O", 0.8384, 0.849, 0.9182], ["O", 0.5121, 0.0387, 0.8679], ["Ta", 0.123, 0.0754, 0.8647], ["O", 0.9408, 0.0244, 0.8481], ["O", 0.516, 0.8507, 0.6985], ["Ga", 0.6686, 0.5348, 0.8792], ["O", 0.1679, 0.6724, 0.6907], ["O", 0.3547, 0.9935, 0.6932], ["O", 0.0156, 0.6382, 0.8103], ["O", 0.3415, 0.1864, 0.6418], ["O", 0.1686, 0.8399, 0.6403], ["Ga", 0.3484, 0.3273, 0.6662], ["O", 0.9965, 0.4905, 0.6415], ["O", 0.8335, 0.6711, 0.8607], ["O", 0.8179, 0.3121, 0.7454], ["O", 0.1486, 0.8523, 0.9633], ["Ta", 0.4686, 0.3515, 0.8299], ["O", 0.351, 0.7737, 0.7542], ["Ta", 0.4676, 0.9842, 0.9237], ["O", 0.3574, 0.1846, 0.9645], ["Ta", 0.1568, 0.3313, 0.7867], ["O", 0.0156, 0.2352, 0.7504], ["O", 0.9964, 0.6726, 0.9192], ["O", 0.1608, 0.327, 0.9613], ["O", 0.8534, 0.6923, 0.7434], ["O", 0.7126, 0.1688, 0.6934], ["O", 0.696, 0.3337, 0.6411], ["Ga", 0.1273, 0.1731, 0.7279], ["O", 0.8478, 0.6726, 0.9634], ["O", 0.1766, 0.3475, 0.6423], ["O", 0.2078, 0.5302, 0.7858], ["O", 0.676, 0.49, 0.81], ["Ta", 0.1768, 0.8475, 0.6809], ["O", 0.49, 0.3891, 0.6952], ["O", 0.0021, 0.2721, 0.8111], ["O", 0.5047, 0.1755, 0.9152], ["O", 0.5005, 0.5038, 0.642], ["O", 0.1828, 0.8779, 0.7734], ["Ta", 0.81, 0.1371, 0.7318], ["O", 0.3117, 0.6489, 0.6407], ["Ta", 0.1916, 0.7021, 0.7835], ["O", 0.6581, 0.8222, 0.6408], ["O", 0.8184, 0.6582, 0.641], ["Ta", 0.8031, 0.9946, 0.9368], ["Ga", 0.6705, 0.6742, 0.6581], ["O", 0.4957, 0.4855, 0.9654], ["Ta", 0.8494, 0.6471, 0.8207], ["O", 0.1489, 0.1455, 0.7926], ["Ga", 0.0052, 0.1548, 0.6666], ["Ta", 0.5307, 0.8282, 0.7379], ["Ta", 0.0773, 0.9496, 0.7919], ["Ga", 0.1651, 0.6454, 0.9355], ["O", 0.8177, 0.139, 0.9652], ["O", 0.674, 0.0332, 0.8168], ["O", 0.7555, 0.9201, 0.7441], ["Ta", 0.0036, 0.8441, 0.933], ["O", 0.1154, 0.9794, 0.9012], ["O", 0.1404, 0.2526, 0.8779], ["O", 0.5135, 0.5018, 0.857], ["O", 0.9792, 0.9824, 0.9634], ["O", 0.842, 0.4814, 0.6972], ["Ga", 0.53, 0.0129, 0.6803], ["Ta", 0.8356, 0.3435, 0.6682], ["O", 0.8568, 0.1885, 0.6424], ["O", 0.2959, 0.3246, 0.7473], ["Ta", 0.6917, 0.2388, 0.8851], ["O", 0.3501, 0.3912, 0.8061], ["O", 0.8748, 0.8082, 0.7984], ["Ta", 0.842, 0.4994, 0.7384], ["O", 0.824, 0.2196, 0.8632], ["O", 0.3004, 0.8205, 0.9145], ["O", 0.4855, 0.9943, 0.9641], ["O", 0.7162, 0.7252, 0.6962], ["Ga", 0.8336, 0.5037, 0.9403], ["O", 0.647, 0.3568, 0.8625], ["Ta", 0.1488, 0.3248, 0.9177], ["O", 0.1491, 0.4937, 0.9121], ["O", 0.5229, 0.6434, 0.7431], ["O", 0.9972, 0.5163, 0.9629], ["Ta", 0.4853, 0.3439, 0.9389]]}, "structure_after_r2scan": {"lattice_angstrom": [[9.228, 5.328, 0.0], [-9.228, 5.328, 0.0], [0.0, 0.0, 45.278]], "sites_fractional": [["Si", 0.0, 0.4988, 0.6046], ["Si", 0.1681, 0.8357, 0.6042], ["Si", 0.0001, 0.0028, 0.6063], ["Si", 0.1683, 0.3337, 0.6043], ["Si", 0.3324, 0.6652, 0.6043], ["Si", 0.3362, 0.1717, 0.6069], ["Si", 0.5023, 0.5007, 0.6052], ["Si", 0.6655, 0.8328, 0.6052], ["Si", 0.5023, 0.0001, 0.6059], ["Si", 0.6703, 0.3328, 0.6048], ["Si", 0.8335, 0.6665, 0.6054], ["Si", 0.8353, 0.1661, 0.6046], ["C", 0.1659, 0.6668, 0.5914], ["C", 0.3358, 0.0033, 0.5925], ["C", 0.1683, 0.1676, 0.5916], ["C", 0.3352, 0.4997, 0.5912], ["C", 0.4986, 0.8327, 0.5916], ["C", 0.5039, 0.3349, 0.592], ["C", 0.667, 0.6667, 0.591], ["C", 0.8329, 0.9998, 0.5915], ["C", 0.6682, 0.1661, 0.5914], ["C", 0.8352, 0.5004, 0.5914], ["C", 0.0006, 0.8351, 0.5921], ["C", 0.0016, 0.3337, 0.591], ["Si", 0.1661, 0.6665, 0.5495], ["Si", 0.3339, 0.0011, 0.5502], ["Si", 0.1669, 0.1666, 0.55], ["Si", 0.334, 0.4998, 0.5495], ["Si", 0.4996, 0.8332, 0.5498], ["Si", 0.5008, 0.3336, 0.55], ["Si", 0.6664, 0.6664, 0.5497], ["Si", 0.8331, 0.9999, 0.5498], ["Si", 0.6668, 0.1663, 0.5497], ["Si", 0.8336, 0.5, 0.5496], ["Si", 0.9998, 0.8339, 0.55], ["Si", 0.0002, 0.3331, 0.5494], ["C", 0.1667, 0.5, 0.5359], ["C", 0.3333, 0.8333, 0.5359], ["C", 0.1667, 1.0, 0.5359], ["C", 0.3333, 0.3333, 0.5359], ["C", 0.5, 0.6667, 0.5359], ["C", 0.5, 0.1667, 0.5359], ["C", 0.6667, 0.5, 0.5359], ["C", 0.8333, 0.8333, 0.5359], ["C", 0.6667, 1.0, 0.5359], ["C", 0.8333, 0.3333, 0.5359], ["C", 0.0, 0.6667, 0.5359], ["C", 0.0, 0.1667, 0.5359], ["Si", 0.1667, 0.5, 0.494], ["Si", 0.3333, 0.8333, 0.494], ["Si", 0.1667, 1.0, 0.494], ["Si", 0.3333, 0.3333, 0.494], ["Si", 0.5, 0.6667, 0.494], ["Si", 0.5, 0.1667, 0.494], ["Si", 0.6667, 0.5, 0.494], ["Si", 0.8333, 0.8333, 0.494], ["Si", 0.6667, 1.0, 0.494], ["Si", 0.8333, 0.3333, 0.494], ["Si", 0.0, 0.6667, 0.494], ["Si", 0.0, 0.1667, 0.494], ["C", 0.1667, 0.6667, 0.4801], ["C", 0.3333, 0.0, 0.4801], ["C", 0.1667, 0.1667, 0.4801], ["C", 0.3333, 0.5, 0.4801], ["C", 0.5, 0.8333, 0.4801], ["C", 0.5, 0.3333, 0.4801], ["C", 0.6667, 0.6667, 0.4801], ["C", 0.8333, 0.0, 0.4801], ["C", 0.6667, 0.1667, 0.4801], ["C", 0.8333, 0.5, 0.4801], ["C", 0.0, 0.8333, 0.4801], ["C", 0.0, 0.3333, 0.4801], ["Si", 0.1667, 0.6667, 0.4384], ["Si", 0.3333, 0.0, 0.4384], ["Si", 0.1667, 0.1667, 0.4384], ["Si", 0.3333, 0.5, 0.4384], ["Si", 0.5, 0.8333, 0.4384], ["Si", 0.5, 0.3333, 0.4384], ["Si", 0.6667, 0.6667, 0.4384], ["Si", 0.8333, 0.0, 0.4384], ["Si", 0.6667, 0.1667, 0.4384], ["Si", 0.8333, 0.5, 0.4384], ["Si", 0.0, 0.8333, 0.4384], ["Si", 0.0, 0.3333, 0.4384], ["C", 1.0, 0.5, 0.4246], ["C", 0.1667, 0.8333, 0.4246], ["C", 0.0, 0.0, 0.4246], ["C", 0.1667, 0.3333, 0.4246], ["C", 0.3333, 0.6667, 0.4246], ["C", 0.3333, 0.1667, 0.4246], ["C", 0.5, 0.5, 0.4246], ["C", 0.6667, 0.8333, 0.4246], ["C", 0.5, 1.0, 0.4246], ["C", 0.6667, 0.3333, 0.4246], ["C", 0.8333, 0.6667, 0.4246], ["C", 0.8333, 0.1667, 0.4246], ["Si", 1.0, 0.5, 0.3828], ["Si", 0.1667, 0.8333, 0.3828], ["Si", 0.0, 0.0, 0.3828], ["Si", 0.1667, 0.3333, 0.3828], ["Si", 0.3333, 0.6667, 0.3828], ["Si", 0.3333, 0.1667, 0.3828], ["Si", 0.5, 0.5, 0.3828], ["Si", 0.6667, 0.8333, 0.3828], ["Si", 0.5, 1.0, 0.3828], ["Si", 0.6667, 0.3333, 0.3828], ["Si", 0.8333, 0.6667, 0.3828], ["Si", 0.8333, 0.1667, 0.3828], ["C", 0.1667, 0.6667, 0.3689], ["C", 0.3333, 0.0, 0.3689], ["C", 0.1667, 0.1667, 0.3689], ["C", 0.3333, 0.5, 0.3689], ["C", 0.5, 0.8333, 0.3689], ["C", 0.5, 0.3333, 0.3689], ["C", 0.6667, 0.6667, 0.3689], ["C", 0.8333, 0.0, 0.3689], ["C", 0.6667, 0.1667, 0.3689], ["C", 0.8333, 0.5, 0.3689], ["C", 0.0, 0.8333, 0.3689], ["C", 0.0, 0.3333, 0.3689], ["H", 0.1667, 0.6667, 0.3452], ["H", 0.3333, 0.0, 0.3452], ["H", 0.1667, 0.1667, 0.3452], ["H", 0.3333, 0.5, 0.3452], ["H", 0.5, 0.8333, 0.3452], ["H", 0.5, 0.3333, 0.3452], ["H", 0.6667, 0.6667, 0.3452], ["H", 0.8333, 0.0, 0.3452], ["H", 0.6667, 0.1667, 0.3452], ["H", 0.8333, 0.5, 0.3452], ["H", 0.0, 0.8333, 0.3452], ["H", 0.0, 0.3333, 0.3452], ["Si", 0.9999, 0.5011, 0.9997], ["Si", 0.1628, 0.8361, 0.9998], ["Si", 0.9959, 0.9963, 0.0003], ["Si", 0.1656, 0.3312, 0.9975], ["Si", 0.3271, 0.6654, 0.9983], ["Si", 0.336, 0.1674, 0.0007], ["Si", 0.4988, 0.4983, 0.001], ["Si", 0.6648, 0.8329, 0.0006], ["Si", 0.4969, 0.9971, 0.0011], ["Si", 0.6665, 0.335, 0.0011], ["Si", 0.8341, 0.6665, 0.9998], ["Si", 0.8312, 0.1622, 0.0007], ["C", 0.1642, 0.6686, 0.0135], ["C", 0.3317, 0.9992, 0.0139], ["C", 0.1656, 0.1651, 0.0124], ["C", 0.3307, 0.4992, 0.0126], ["C", 0.4966, 0.8304, 0.0135], ["C", 0.4999, 0.3331, 0.0152], ["C", 0.6663, 0.6661, 0.0133], ["C", 0.8322, 0.9979, 0.015], ["C", 0.6648, 0.1658, 0.0134], ["C", 0.8335, 0.4999, 0.0141], ["C", 0.9975, 0.8328, 0.0145], ["C", 0.9998, 0.3328, 0.0126], ["Si", 0.1662, 0.6672, 0.0552], ["Si", 0.3327, 0.9995, 0.0557], ["Si", 0.1663, 0.1666, 0.055], ["Si", 0.3323, 0.4997, 0.0549], ["Si", 0.499, 0.8323, 0.0554], ["Si", 0.5, 0.3332, 0.0561], ["Si", 0.6669, 0.6666, 0.0554], ["Si", 0.8333, 0.9994, 0.056], ["Si", 0.6663, 0.1665, 0.0555], ["Si", 0.8336, 0.5002, 0.0556], ["Si", 0.9993, 0.833, 0.0558], ["Si", 0.0005, 0.3334, 0.055], ["C", 0.1667, 0.5, 0.0694], ["C", 0.3333, 0.8333, 0.0694], ["C", 0.1667, 1.0, 0.0694], ["C", 0.3333, 0.3333, 0.0694], ["C", 0.5, 0.6667, 0.0694], ["C", 0.5, 0.1667, 0.0694], ["C", 0.6667, 0.5, 0.0694], ["C", 0.8333, 0.8333, 0.0694], ["C", 0.6667, 1.0, 0.0694], ["C", 0.8333, 0.3333, 0.0694], ["C", 0.0, 0.6667, 0.0694], ["C", 0.0, 0.1667, 0.0694], ["Si", 0.1667, 0.5, 0.1112], ["Si", 0.3333, 0.8333, 0.1112], ["Si", 0.1667, 1.0, 0.1112], ["Si", 0.3333, 0.3333, 0.1112], ["Si", 0.5, 0.6667, 0.1112], ["Si", 0.5, 0.1667, 0.1112], ["Si", 0.6667, 0.5, 0.1112], ["Si", 0.8333, 0.8333, 0.1112], ["Si", 0.6667, 1.0, 0.1112], ["Si", 0.8333, 0.3333, 0.1112], ["Si", 0.0, 0.6667, 0.1112], ["Si", 0.0, 0.1667, 0.1112], ["C", 0.1667, 0.6667, 0.1251], ["C", 0.3333, 0.0, 0.1251], ["C", 0.1667, 0.1667, 0.1251], ["C", 0.3333, 0.5, 0.1251], ["C", 0.5, 0.8333, 0.1251], ["C", 0.5, 0.3333, 0.1251], ["C", 0.6667, 0.6667, 0.1251], ["C", 0.8333, 0.0, 0.1251], ["C", 0.6667, 0.1667, 0.1251], ["C", 0.8333, 0.5, 0.1251], ["C", 0.0, 0.8333, 0.1251], ["C", 0.0, 0.3333, 0.1251], ["Si", 0.1667, 0.6667, 0.1668], ["Si", 0.3333, 0.0, 0.1668], ["Si", 0.1667, 0.1667, 0.1668], ["Si", 0.3333, 0.5, 0.1668], ["Si", 0.5, 0.8333, 0.1668], ["Si", 0.5, 0.3333, 0.1668], ["Si", 0.6667, 0.6667, 0.1668], ["Si", 0.8333, 0.0, 0.1668], ["Si", 0.6667, 0.1667, 0.1668], ["Si", 0.8333, 0.5, 0.1668], ["Si", 0.0, 0.8333, 0.1668], ["Si", 0.0, 0.3333, 0.1668], ["C", 1.0, 0.5, 0.1806], ["C", 0.1667, 0.8333, 0.1806], ["C", 0.0, 0.0, 0.1806], ["C", 0.1667, 0.3333, 0.1806], ["C", 0.3333, 0.6667, 0.1806], ["C", 0.3333, 0.1667, 0.1806], ["C", 0.5, 0.5, 0.1806], ["C", 0.6667, 0.8333, 0.1806], ["C", 0.5, 1.0, 0.1806], ["C", 0.6667, 0.3333, 0.1806], ["C", 0.8333, 0.6667, 0.1806], ["C", 0.8333, 0.1667, 0.1806], ["Si", 1.0, 0.5, 0.2224], ["Si", 0.1667, 0.8333, 0.2224], ["Si", 0.0, 0.0, 0.2224], ["Si", 0.1667, 0.3333, 0.2224], ["Si", 0.3333, 0.6667, 0.2224], ["Si", 0.3333, 0.1667, 0.2224], ["Si", 0.5, 0.5, 0.2224], ["Si", 0.6667, 0.8333, 0.2224], ["Si", 0.5, 1.0, 0.2224], ["Si", 0.6667, 0.3333, 0.2224], ["Si", 0.8333, 0.6667, 0.2224], ["Si", 0.8333, 0.1667, 0.2224], ["C", 0.1667, 0.6667, 0.2364], ["C", 0.3333, 0.0, 0.2364], ["C", 0.1667, 0.1667, 0.2364], ["C", 0.3333, 0.5, 0.2364], ["C", 0.5, 0.8333, 0.2364], ["C", 0.5, 0.3333, 0.2364], ["C", 0.6667, 0.6667, 0.2364], ["C", 0.8333, 0.0, 0.2364], ["C", 0.6667, 0.1667, 0.2364], ["C", 0.8333, 0.5, 0.2364], ["C", 0.0, 0.8333, 0.2364], ["C", 0.0, 0.3333, 0.2364], ["H", 0.1667, 0.6667, 0.26], ["H", 0.3333, 0.0, 0.26], ["H", 0.1667, 0.1667, 0.26], ["H", 0.3333, 0.5, 0.26], ["H", 0.5, 0.8333, 0.26], ["H", 0.5, 0.3333, 0.26], ["H", 0.6667, 0.6667, 0.26], ["H", 0.8333, 0.0, 0.26], ["H", 0.6667, 0.1667, 0.26], ["H", 0.8333, 0.5, 0.26], ["H", 0.0, 0.8333, 0.26], ["H", 0.0, 0.3333, 0.26], ["O", 0.9672, 0.1512, 0.9194], ["O", 0.3316, 0.1824, 0.8511], ["Ta", 0.4935, 0.427, 0.7361], ["O", 0.914, 0.0538, 0.7032], ["O", 0.3241, 0.486, 0.6894], ["O", 0.3517, 0.3439, 0.9161], ["O", 0.6726, 0.845, 0.9646], ["O", 0.3593, 0.8118, 0.8134], ["Ta", 0.51, 0.9959, 0.8273], ["O", 0.1884, 0.1931, 0.6894], ["O", 0.0369, 0.5737, 0.7559], ["O", 0.818, 0.3478, 0.9145], ["O", 0.6433, 0.4037, 0.7513], ["Ta", 0.1914, 0.5113, 0.67], ["O", 0.1339, 0.9205, 0.8326], ["O", 0.0349, 0.8566, 0.6958], ["O", 0.5113, 0.0024, 0.6414], ["O", 0.658, 0.0083, 0.9141], ["O", 0.0486, 0.9725, 0.7474], ["O", 0.6674, 0.485, 0.9178], ["O", 0.3102, 0.6655, 0.9629], ["O", 0.6185, 0.0097, 0.7462], ["O", 0.6693, 0.351, 0.9646], ["Ta", 0.8753, 0.8279, 0.7221], ["Ga", 0.8743, 0.1151, 0.8343], ["O", 0.9986, 0.0134, 0.6418], ["O", 0.0122, 0.3325, 0.6849], ["O", 0.5067, 0.157, 0.8132], ["O", 0.8419, 0.8447, 0.9184], ["O", 0.5204, 0.0206, 0.8681], ["Ta", 0.1339, 0.0616, 0.8646], ["O", 0.9517, 0.008, 0.8478], ["O", 0.521, 0.8296, 0.6977], ["Ga", 0.6784, 0.5104, 0.8784], ["O", 0.1674, 0.6568, 0.6912], ["O", 0.3636, 0.9761, 0.694], ["O", 0.0429, 0.6145, 0.8139], ["O", 0.346, 0.1925, 0.6424], ["O", 0.1716, 0.8337, 0.6407], ["Ga", 0.3609, 0.334, 0.6682], ["O", 0.9958, 0.4823, 0.6418], ["O", 0.8487, 0.6478, 0.8618], ["O", 0.8262, 0.2881, 0.7468], ["O", 0.1507, 0.8522, 0.9636], ["Ta", 0.4848, 0.33, 0.8288], ["O", 0.3592, 0.7469, 0.7538], ["Ta", 0.467, 0.9746, 0.9242], ["O", 0.3609, 0.1812, 0.9647], ["Ta", 0.1665, 0.3079, 0.7861], ["O", 0.0261, 0.217, 0.7517], ["O", 0.9986, 0.6634, 0.9198], ["O", 0.1651, 0.3245, 0.9611], ["O", 0.8548, 0.6667, 0.7414], ["O", 0.7173, 0.1485, 0.694], ["O", 0.6963, 0.329, 0.6415], ["Ga", 0.129, 0.1501, 0.7276], ["O", 0.8506, 0.6674, 0.9635], ["O", 0.1702, 0.3392, 0.6414], ["O", 0.2258, 0.5103, 0.7866], ["O", 0.704, 0.4663, 0.8116], ["Ta", 0.1844, 0.8361, 0.6812], ["O", 0.5022, 0.3815, 0.698], ["O", 0.0163, 0.2596, 0.8115], ["O", 0.5044, 0.1643, 0.9155], ["O", 0.5056, 0.5037, 0.6425], ["O", 0.1964, 0.8567, 0.775], ["Ta", 0.8108, 0.1159, 0.7319], ["O", 0.3106, 0.6443, 0.6403], ["Ta", 0.2071, 0.6803, 0.7853], ["O", 0.6588, 0.8223, 0.6409], ["O", 0.8213, 0.6575, 0.6411], ["Ta", 0.8091, 0.9904, 0.9375], ["Ga", 0.6745, 0.6756, 0.6574], ["O", 0.5004, 0.4812, 0.9651], ["Ta", 0.8748, 0.6253, 0.8223], ["O", 0.1568, 0.1259, 0.7959], ["Ga", 0.0202, 0.1543, 0.6673], ["Ta", 0.5371, 0.8023, 0.7369], ["Ta", 0.0892, 0.9291, 0.7924], ["Ga", 0.1668, 0.6353, 0.9355], ["O", 0.8232, 0.1366, 0.9654], ["O", 0.6888, 0.0172, 0.8177], ["O", 0.7617, 0.8995, 0.7445], ["Ta", 0.0052, 0.8352, 0.9336], ["O", 0.1212, 0.9669, 0.9015], ["O", 0.1488, 0.2358, 0.8784], ["O", 0.5291, 0.4832, 0.8551], ["O", 0.9784, 0.9772, 0.9635], ["O", 0.8475, 0.4568, 0.699], ["Ga", 0.5361, 0.9924, 0.6797], ["Ta", 0.8341, 0.3264, 0.6671], ["O", 0.849, 0.1798, 0.6415], ["O", 0.2994, 0.2958, 0.7478], ["Ta", 0.7035, 0.2163, 0.8871], ["O", 0.3755, 0.371, 0.8029], ["O", 0.8907, 0.7786, 0.7985], ["Ta", 0.8506, 0.4773, 0.74], ["O", 0.8377, 0.2052, 0.8642], ["O", 0.3005, 0.8104, 0.9147], ["O", 0.4859, 0.9888, 0.9644], ["O", 0.7269, 0.7257, 0.6953], ["Ga", 0.8361, 0.4947, 0.9408], ["O", 0.6514, 0.3288, 0.864], ["Ta", 0.1558, 0.3187, 0.9179], ["O", 0.1547, 0.4864, 0.9115], ["O", 0.5313, 0.6164, 0.7428], ["O", 0.9994, 0.51, 0.9632], ["Ta", 0.4904, 0.3376, 0.9392]]}, "definitions": "The barrier for holes is the channel's valence edge less the insulator's, and that for electrons is the insulator's conduction edge less the channel's. By our own rule, the glass's valence edge passes over one filled level for every 20 anions, which in oxides usually puts it 0.2 to 0.7 eV under the highest, and with nitrogen can put it further. Its conduction edge passes over up to as many empty levels that are spread over fewer than ten atoms.", "run_times": ["r²SCAN and HSE06 on the channel's crystal (8 atoms): 8 s on 16 vCPUs (Intel Xeon).", "melt, quench and vibrations of the glass with PET-MAD, 6 runs (96 atoms): 1,334 to 1,470 s each on 4 vCPUs (AMD EPYC).", "r²SCAN relaxation of the glass in the DFT code, 6 runs (96 atoms): 262 to 1,346 s each on 16 vCPUs (Intel Xeon).", "levels of the glass in the DFT code, once with HSE06 and twice with dielectric-dependent PBE0, 6 runs (96 atoms): 199 to 404 s each on 16 vCPUs (AMD EPYC).", "melt and quench of the insulator on the channel with PET-MAD, 10 runs (276 atoms): 1,074 to 2,753 s each on 16 vCPUs (AMD EPYC).", "r²SCAN relaxation of the stack in the DFT code, 10 runs (372 atoms): 170 to 690 s each on 16 vCPUs (AMD EPYC, Intel Xeon)."]}